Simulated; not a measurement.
{"formula": "Sc3CrS6", "space_group": "R-3", "property": "band gap", "method": {"name": "HSE06, without phonons or spin–orbit coupling", "program": "dft", "known_error": "In our tests on 44 magnetic insulators of 3d metals, HSE06 missed the measured gap, mostly an edge of absorption, by 0.7 eV on average, and was usually too wide."}, "notes": ["The least direct gap is taken within one spin.", "HSE06 can open a false gap in a magnetic chalcogenide, pnictide or intermetallic compound of V, Cr, Fe, Co or Ni that is really a metal, or make a real gap far too wide: in one of our tests three times the measured one.", "Coordinates of k are in the reciprocal axes of the conventional cell.", "The remaining notes are on the crystal's structure and ground state.", "r²SCAN can choose the wrong magnetic order, or give one to a crystal that really has none."], "structure": {"cell": {"a": 6.378, "c": 17.191}, "sites": [["Sc", "3a", 0, 0, 0], ["Sc", "6c", 0, 0, 0.3163], ["Cr", "3b", 0, 0, 0.5], ["S", "18f", 0.0149, 0.3151, 0.5835]], "relaxed_in": "r²SCAN", "starting_structure": "a calculated one from the Alexandria database"}, "values": {"band_gap_eV": 1.66, "gap_type": "indirect", "valence_top_at": "Γ", "conduction_bottom_at": "zone-boundary point k = (0, 0.5, 1)", "least_direct_gap_eV": 1.96, "least_direct_gap_at": "Γ"}, "ground_state": {"method": "r²SCAN", "program": "dft", "energy_above_hull_meV_per_atom": 54, "band_gap_eV": 1.1, "magnetic_order": "ferromagnetic"}, "notes_on_the_results": {"notes": ["Both edges belong to the majority spin."]}, "run_times": {"this_property": ["HSE06 single point with band energies (10 atoms, 50 k-points, bands at 2 k-points, spin-polarised): 28 s on 16 vCPUs (AMD EPYC)."]}}